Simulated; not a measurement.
{"formula": "SrTaAsO6", "space_group": "P312", "property": "relaxed structure and formation energy", "method": {"name": "r²SCAN", "program": "dft", "known_error": "On oxides and halides in our tests, it missed measured formation enthalpies by 0.07 eV per atom and volumes by 1% on average. Its competing phases and elements may have used any of our builds. Put on one zero, their energies agreed within 0.13 meV per atom in nine of ten, but about one magnetic run in fifty ended in another state."}, "notes": ["A learned potential took the relaxation's first steps, and DFT finished it. No distortion of lower symmetry was looked for, except any that an order of spins or orbitals brings, so the crystal may be unstable against one.", "The values with spin–orbit coupling rest on a further run, with no atom moved. All the others leave it out.", "The hull is built from a list of measured and predicted phases of these elements, in the same method. Most of those were relaxed by a learned potential and then loosely by DFT, which in a few left the potential's cell as it was.", "In our tests the cohesive energies of 22 transition metals missed by 0.4 eV per atom on average, and a compound carries its elements' errors in proportion.", "Our list of phases has no other structure of this formula, so none was compared.", "In a wide-gap oxide of Ti, V, Nb, Ta, Mo or W, the gap in r²SCAN is typically 0 to 15% below the measured edge of absorption, by our tests."], "structure": {"cell": {"a": 5.128, "c": 5.345}, "sites": [["Sr", "1a", 0, 0, 0], ["Ta", "1d", "1/3", "2/3", 0.5], ["As", "1f", "2/3", "1/3", 0.5], ["O", "6l", 0.3939, 0.0208, 0.3023]], "relaxed_in": "r²SCAN", "before_relaxation": {"source": "a calculated one from the Alexandria database", "space_group": "P312", "cell": {"a": 5.192, "c": 5.4}, "sites": [["Sr", "1a", 0, 0, 0], ["Ta", "1d", "1/3", "2/3", 0.5], ["As", "1f", "2/3", "1/3", 0.5], ["O", "6l", 0.393, 0.0187, 0.3012]]}}, "values": {"formation_energy_eV_per_atom": -2.544, "energy_above_hull_meV_per_atom": 71, "cohesive_energy_eV_per_atom": 5.84, "band_gap_eV": 3.25, "gap_is_direct": false, "least_direct_gap_eV": 3.32, "density_g_per_cm3": 6.0, "volume_Å3_per_atom": 13.52, "magnetic_order": "none", "formation_energy_with_spin_orbit_eV_per_atom": -2.542, "band_gap_with_spin_orbit_eV": 3.24, "least_direct_gap_with_spin_orbit_eV": 3.28, "dimensions_of_bonding": 3, "is_polar": false, "nearest_neighbours_Å": {"As–O": 1.84, "Ta–O": 1.99, "Sr–O": 2.55}, "neighbours": {"Sr": "6 O at 2.55 Å [SrO₆ octahedron, angles 84 to 99°]", "Ta": "6 O at 1.99 Å [TaO₆ octahedron, angles 75 to 98°]", "As": "6 O at 1.84 Å [AsO₆ octahedron, angles 82 to 98°]", "O": "1 As at 1.84 Å, 1 Ta at 1.99 Å (As–O–Ta 101°) and 1 Sr at 2.55 Å"}, "shortest_distances_of_other_pairs_Å": {"Sr–Ta": 3.99}, "lowest_mixture_of_other_formulas": [{"formula": "SrAs2O6", "space_group": "P6_3/mcm", "share_of_atoms": 0.5, "formation_energy_eV_per_atom": -1.934, "structure_is_from": "the Materials Project"}, {"formula": "SrTa2O6", "space_group": "Pnma", "share_of_atoms": 0.5, "formation_energy_eV_per_atom": -3.296, "structure_is_from": "the Materials Project"}], "energy_above_that_mixture_meV_per_atom": 71}, "notes_on_the_results": {"notes": ["Through its 6 O, Sr shares corners with 6 Ta and 6 As. Through its 6 O, Ta shares edges with 3 As, and corners with 6 Sr. Through its 6 O, As shares edges with 3 Ta, and corners with 6 Sr.", "The formation energy is relative to fcc Sr (ferromagnetic in r²SCAN, unlike the real metal; the moments lower that metal by about 8 meV per Sr atom), bcc Ta, black As (not its usual form) and O₂ molecules.", "No moments survive from a start with parallel spins.", "The band gap is indirect, from M to Γ. The least direct gap lies at Γ."]}, "run_times": {"relaxation_and_ground_state": ["The learned potential PET-MAD, first guess at the structure, which DFT may not use (9 atoms): 14 s on 4 vCPUs (AMD EPYC).", "r²SCAN single point, 3 runs (9 atoms): from 7 s (4×4×4 k-mesh) to 14 s (448 k-points) on 4 vCPUs (AMD EPYC), summing to 31 s.", "r²SCAN relaxation (9 atoms, 81 k-points, 5 steps): 8 s on 4 vCPUs (AMD EPYC).", "r²SCAN single point with band energies, 2 runs (9 atoms, 81 k-points): 5 s (bands at 9 k-points) and 11 s (bands at 65 k-points) on 4 vCPUs (AMD EPYC).", "r²SCAN+SOC single point with band energies (9 atoms, 4×4×4 k-mesh, bands at 9 k-points): 15 s on 4 vCPUs (AMD EPYC).", "Together these used 5.6 vCPU-minutes."]}}